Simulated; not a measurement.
{"formula": "Sr2CoZrO6", "space_group": "Fm-3m", "property": "effective masses", "method": {"name": "r²SCAN+U without spin–orbit coupling or phonons, as the bare bands' conductivity masses, averaged over each edge's carriers at 300 K", "program": "The DFT code and BoltzTraP2 26.3.1"}, "notes": ["The distance to the next band is the least at one k-point, among the states within 0.1 eV of the edge.", "The masses are averaged over magnetic domains.", "The moments are held in their order, which a real crystal may have lost at 300 K. Another order, even of nearly the same energy, can halve or double a heavy mass.", "These masses can depend strongly on the U, and with the same U two codes differed by a quarter in one of our tests. Real carriers in such a crystal may hop as small polarons, which are left out.", "The remaining notes are on the crystal's structure and ground state.", "In our tests on oxides, the gap in r²SCAN with a U missed measured ones by 0.5 eV on average, and was about as often too wide as too narrow.", "r²SCAN+U can choose the wrong magnetic order, or give one to a crystal that really has none."], "caution": "Some of these results are doubtful; see the notes after them.", "structure": {"cell": {"a": 7.863}, "sites": [["Sr", "8c", 0.25, 0.25, 0.25], ["Co", "4a", 0, 0, 0], ["Zr", "4b", 0.5, 0.5, 0.5], ["O", "24e", 0.2381, 0, 0]], "relaxed_in": "r²SCAN+U (U = 2.3 eV on Co)", "starting_structure": "a calculated one from the Alexandria database"}, "values": {"electron_mass_mₑ": 3.3, "electron_density_of_states_mass_mₑ": 3.0, "effective_density_of_conduction_states_at_300_K_per_cm3": 1.3e+20, "distance_to_the_next_conduction_band_of_its_spin_eV": 0.23, "hole_mass_mₑ": 1.9, "hole_density_of_states_mass_mₑ": 4.3, "effective_density_of_valence_states_at_300_K_per_cm3": 2.2e+20, "distance_to_the_next_valence_band_of_its_spin_eV": 0.0}, "ground_state": {"method": "r²SCAN+U", "program": "dft", "energy_above_hull_meV_per_atom": 33, "magnetic_order": "antiferromagnetic"}, "notes_on_the_results": {"notes": ["The gap of these bands, 1.35 eV, is well under HSE06's, 2.35, but HSE06 can overstate the gaps of such compounds, so either may be the nearer.", "The magnetic cell is twice as large as the crystal's primitive cell. That folds the bands, so the next band can be the same one, brought from another wavevector."], "on_the_method": {"known_error": "We have no test on magnets or on bands as narrow as its electrons', whose masses depend strongly on the functional and the U, and whose real carriers often hop as small polarons."}}, "run_times": {"this_property": ["r²SCAN+U single point with band energies, 5 runs (20 atoms, 200 k-points, spin-polarised): from 38 s (bands at 69 k-points) to 3.0 min (bands at 320 k-points) on 16 vCPUs, summing to 6.3 min.", "BoltzTraP2, band interpolation and Boltzmann transport (20 atoms, 18 bands, 593 irreducible k-points): 11 s on 4 vCPUs (Intel Xeon).", "Together these used 1.7 vCPU-hours."]}}